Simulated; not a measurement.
{"formula": "V2W3Mo3", "space_group": "Immm", "property": "relaxed structure and formation energy", "method": {"name": "r²SCAN", "program": "dft", "known_error": "On alloys and other crystals with few anions or none in our tests, it missed measured formation enthalpies by 0.05 eV per atom and volumes by 1.5% on average. Its competing phases and elements may have used any of our builds. Put on one zero, their energies agreed within 0.13 meV per atom in nine of ten, but about one magnetic run in fifty ended in another state."}, "notes": ["A learned potential took the relaxation's first steps, and DFT finished it. No distortion of lower symmetry was looked for, except any that an order of spins or orbitals brings, so the crystal may be unstable against one.", "The values with spin–orbit coupling rest on a further run, with no atom moved. All the others leave it out.", "The hull is built from a list of measured and predicted phases of these elements, in the same method. Most of those were relaxed by a learned potential and then loosely by DFT, which in a few left the potential's cell as it was.", "In our tests the cohesive energies of 22 transition metals missed by 0.4 eV per atom on average, and a compound carries its elements' errors in proportion.", "The states at the Fermi level are averaged over about 0.1 eV.", "A label such as W1 counts that element's sites, in the structure's order.", "The formation energy is relative to bcc V, bcc W and bcc Mo.", "Our list of phases has no other structure of this formula, so none was compared."], "values": {"formation_energy_eV_per_atom": -0.069, "energy_above_hull_meV_per_atom": 38, "cohesive_energy_eV_per_atom": 6.34, "band_gap_eV": 0.0, "states_at_fermi_level_per_eV_per_atom": 0.48, "unenhanced_sommerfeld_coefficient_mJ_per_K2_per_mol_of_atoms": 1.12, "density_g_per_cm3": 12.91, "volume_Å3_per_atom": 15.14, "magnetic_order": "none", "formation_energy_with_spin_orbit_eV_per_atom": -0.06, "band_gap_with_spin_orbit_eV": 0.0, "states_at_fermi_level_with_spin_orbit_per_eV_per_atom": 0.47, "dimensions_of_bonding": 3, "is_polar": false, "nearest_neighbours_Å": {"V–Mo": 2.62, "V–W": 2.65, "W–Mo": 2.72}, "neighbours": {"V": "4 Mo (2 at 2.62 and 2 at 3.09 Å), 4 W (2 at 2.65 and 2 at 3.07 Å) and 6 V (4 at 2.72 and 2 at 3.12 Å)", "W1": "8 Mo (4 at 2.72 and 4 at 2.73 Å) and 6 W (2 at 3.12 and 4 at 3.16 Å)", "W2": "4 V (2 at 2.65 and 2 at 3.07 Å), 6 Mo (4 at 2.72 and 2 at 2.73 Å) and 4 W (2 at 3.12 and 2 at 3.16 Å)", "Mo1": "8 W (4 at 2.72 and 4 at 2.73 Å) and 6 Mo (2 at 3.12 and 4 at 3.16 Å)", "Mo2": "4 V (2 at 2.62 and 2 at 3.09 Å), 6 W (4 at 2.72 and 2 at 2.73 Å) and 4 Mo (2 at 3.12 and 2 at 3.16 Å)"}, "lowest_mixture_of_other_formulas": [{"formula": "VWMo2", "space_group": "Fm-3m", "share_of_atoms": 0.625, "formation_energy_eV_per_atom": -0.111, "structure_is_from": "OQMD"}, {"formula": "V2W7", "space_group": "P-3m1", "share_of_atoms": 0.281, "formation_energy_eV_per_atom": -0.087, "structure_is_by_analogy": true}, {"formula": "VMo2", "space_group": "I4/mmm", "share_of_atoms": 0.094, "formation_energy_eV_per_atom": -0.131, "structure_is_from": "Alexandria"}], "energy_above_that_mixture_meV_per_atom": 38}, "structure": {"cell": {"a": 3.118, "b": 4.452, "c": 17.449}, "sites": [["V", "4i", 0, 0, 0.2491], ["W", "2a", 0, 0, 0], ["W", "4j", 0.5, 0, 0.3716], ["Mo", "2c", 0.5, 0.5, 0], ["Mo", "4j", 0.5, 0, 0.1283]], "relaxed_in": "r²SCAN", "before_relaxation": {"source": "a calculated one from the Alexandria database", "space_group": "Immm", "cell": {"a": 3.135, "b": 4.471, "c": 17.571}, "sites": [["V", "4i", 0, 0, 0.2492], ["W", "2a", 0, 0, 0], ["W", "4j", 0.5, 0, 0.3716], ["Mo", "2c", 0.5, 0.5, 0], ["Mo", "4j", 0.5, 0, 0.1283]]}}, "notes_on_the_results": {"notes": ["No lower state came from starting with parallel or opposed spins."]}, "run_times": {"relaxation_and_ground_state": ["The learned potential PET-OMat, first guess at the structure, which DFT may not use (8 atoms): 9 s on 4 vCPUs (AMD EPYC).", "r²SCAN single point, 10 runs (8 atoms): from 10 s (336 k-points, light settings) to 25 s (336 k-points, spin-polarised, light settings) on 4 vCPUs (AMD EPYC), summing to 2.7 min.", "r²SCAN single point, 4 runs (16 atoms, spin-polarised, light settings): from 15 s (144 k-points) to 22 s (200 k-points) on 16 vCPUs (AMD EPYC), summing to 72 s.", "r²SCAN relaxation, 2 runs (8 atoms): 11 s (336 k-points, 5 steps) and 12 s (768 k-points, 4 steps) on 16 vCPUs (AMD EPYC).", "r²SCAN single point with band energies (8 atoms, 400 k-points, bands at 300 k-points): 12 s on 16 vCPUs (AMD EPYC).", "r²SCAN single point with density of states (8 atoms, 200 k-points, 1,600-point k-mesh for the density of states): 11 s on 16 vCPUs (AMD EPYC).", "r²SCAN+SOC single point with density of states (8 atoms, 200 k-points, 1,600-point k-mesh for the density of states): 28 s on 16 vCPUs (AMD EPYC).", "Together these used 50 vCPU-minutes."]}}